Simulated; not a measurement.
{"formula": "B4C", "space_group": "R-3m", "property": "the elastic constants, and the bulk, shear and Young's moduli", "method": {"name": "small strains, starting from the crystal as relaxed in AM05", "program": "VASP 6.6.1", "run_in": "AM05", "as_run": ["VASP strained the relaxed crystal, in AM05."], "in_general": "The cell is strained slightly along each independent direction, its atoms are relaxed, and the elastic constants are read from the stresses, in the ground state's own method and magnetic order. The moduli are Hill's means for a dense polycrystal at 0 K. They say how a perfect crystal gives at first, and nothing of when it yields or breaks. Our DFT code, VASP or ABINIT gives the forces and stresses, and our own scripts fit the constants to them. Outside our DFT code they also relax the atoms, and they correct VASP's stress for its cutoff.", "caveats": ["This is the ideal B₁₂(CCC) structure that was first published. Real boron carbide has mostly B₁₁C icosahedra and C–B–C chains, and a model of that is calculated apart."]}, "notes": ["VASP strained the relaxed crystal, in AM05."], "values": {"bulk_modulus_in_GPa": 232, "shear_modulus_in_GPa": 172, "Young's_modulus_in_GPa": 414}, "structure": {"cell": {"a": 5.617, "c": 12.058}, "sites": [["B", "18h", 0.1078, 0.8922, 0.3862], ["B", "18h", 0.1656, 0.8344, 0.1405], ["C", "3a", 0, 0, 0], ["C", "6c", 0, 0, 0.1105]], "relaxed_in": "AM05", "starting_structure": "a calculated one from the Materials Project"}, "notes_on_the_results": {"notes": ["Elastic constants in GPa (atoms relaxed under strains of about 1%, x along a and y in the plane of a and b): C₁₁ = 503, C₁₂ = 125, C₁₃ = 77.4, C₃₃ = 524, C₄₄ = 139, C₁₄ = 21.0.", "A polycrystal, by Hill's mean: bulk modulus 232 GPa, shear modulus 172 GPa, Young's modulus 414 GPa, Poisson's ratio 0.20."]}, "run_times": {"this_calculation": ["The learned potential PET-OMat, finite-difference Hessian to precondition DFT's relaxation, 5 runs (15 atoms): 9 to 13 s each on 4 vCPUs (AMD EPYC), summing to 54 s.", "VASP, AM05 relaxation in a fixed cell for the elastic constants, 5 runs (15 atoms, 175 k-points): from 27 s (2 steps) to 91 s (4 steps) on 32 vCPUs (AMD EPYC), summing to 5.5 min.", "Together these used 3.0 vCPU-hours."]}}